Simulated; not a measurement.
{"material": "In(101) on B-ended VB₂(0001) (aluminium diboride structure)", "family": "metal films on borides", "design": {"metal": "In(101)", "substrate": "VB2(0001):B"}, "interface": "In(101) on B-ended VB₂(0001) (aluminium diboride structure)", "metal_structure": "body-centred tetragonal", "model": "A clean film on a clean face, at 0 K. It is strained to a common cell with at least six of its atoms to a layer, and never to a smaller one or a multiple of that, even where the two lattices match, so it usually meets the face at many different sites. The work of adhesion is the work to part them, or twice the metal's surface energy if that is less. The contact angle follows from it by the Young–Dupré equation.", "method": "r²SCAN+rVV10 with PAW at 450 eV, in the DFT code. The learned potential PET-MAD searched for the face's reconstruction and the film's placing, and DFT relaxed the lowest that it found, with the ceramic's lower half held and the film's outer layers rigid. There is no dipole correction. Each material's crystal and surface energy, and an insulator's band edges, were calculated once beforehand, and aren't among this design's timed runs.", "check_against_measurements": {"summary": "The work of adhesion was compared with published wetting, mostly read at second hand (Samsonov 1973, Passerone 2006 and 2007, and others). Nearly all is of liquid drops, whose works were divided by 0.78, the median ratio of the liquids' measured tensions to the calculated surface energies. On 18 pairs, changes were 1.21 J/m² off, against 1.36 for predicting none. All 18 were calculated to wet fully, though 13 were measured at over 90°, perhaps on oxidised faces. Each value is then twice the metal's surface energy, whatever the substrate. With one disputed pair, Cu on TiB₂, the method is no better than predicting no change. The height is unchecked. Those pairs are all on TiB₂, ZrB₂ and HfB₂, so the other borides are unchecked, as are films of Sb, Bi and compounds.", "properties": {"work of adhesion": {"bar": "missed, with an error in a change of 1.21 J/m² where at most 0.45 was allowed, and 55% of signs right where 80% were needed", "least_change_taken_as_resolved": "1.3 J/m²"}}}, "work_of_adhesion_J_per_m2": 1.03, "work_to_part_J_per_m2": 1.75, "work_to_part_before_sides_relax_J_per_m2": 1.9, "work_to_part_by_PET_MAD_J_per_m2": 1.16, "contact_angle_degrees": 0, "metal_surface_energy_J_per_m2": 0.52, "ceramic_surface_energy_mean_of_both_faces_J_per_m2": 3.79, "first_layer_above_highest_ceramic_atom_angstrom": 2.38, "first_layer_to_nearest_ceramic_atom": {"In–B": {"least_angstrom": 2.49, "mean_angstrom": 2.53}, "In–V": {"least_angstrom": 3.68, "mean_angstrom": 4.06}}, "area_angstrom2": 69.4, "film_principal_strains": [0.0479, -0.0043], "angle_as_laid_between_film_shortest_in_plane_bond_and_face_shortest_repeat_degrees": 19.1, "k_mesh": [3, 3, 1], "structure_relaxed_by_PET_MAD": {"cell_angstrom": [[8.95, 0.0, 0.0], [4.475, 7.751, 0.0], [0.0, 0.0, 28.757]], "elements": ["B", "B", "B", "B", "B", "B", "B", "B", "B", "B", "B", "B", "B", "B", "B", "B", "B", "B", "V", "V", "V", "V", "V", "V", "V", "V", "V", "B", "B", "B", "B", "B", "B", "B", "B", "B", "B", "B", "B", "B", "B", "B", "B", "B", "B", "V", "V", "V", "V", "V", "V", "V", "V", "V", "B", "B", "B", "B", "B", "B", "B", "B", "B", "B", "B", "B", "B", "B", "B", "B", "B", "B", "V", "V", "V", "V", "V", "V", "V", "V", "V", "In", "In", "In", "In", "In", "In", "In", "In", "In", "In", "In", "In", "In", "In", "In", "In", "In", "In", "In", "In", "In", "In", "In", "In", "In", "In", "In", "In"], "positions_angstrom": [[4.474, 6.02, 12.916], [1.488, 0.864, 12.909], [2.977, 3.449, 12.905], [7.458, 6.023, 12.902], [4.479, 0.862, 12.905], [5.967, 3.443, 12.901], [10.446, 6.032, 12.899], [7.457, 0.862, 12.898], [8.948, 3.445, 12.899], [5.969, 6.889, 12.897], [2.984, 1.722, 12.895], [4.468, 4.302, 12.905], [8.949, 6.89, 12.897], [5.963, 1.722, 12.9], [7.46, 4.311, 12.902], [11.938, 6.886, 12.91], [8.953, 1.72, 12.909], [10.441, 4.314, 12.905], [4.466, 7.748, 11.362], [1.5, 2.588, 11.36], [2.982, 5.169, 11.314], [7.456, 7.751, 11.37], [4.475, 2.593, 11.358], [5.958, 5.172, 11.36], [10.441, 7.744, 11.36], [7.458, 2.585, 11.371], [8.957, 5.163, 11.359], [4.476, 6.03, 9.862], [1.49, 0.862, 9.869], [2.982, 3.443, 9.86], [7.458, 6.028, 9.868], [4.475, 0.862, 9.868], [5.968, 3.445, 9.865], [10.44, 6.031, 9.86], [7.458, 0.864, 9.866], [8.948, 3.445, 9.865], [5.967, 6.891, 9.866], [2.983, 1.721, 9.865], [4.476, 4.305, 9.86], [8.948, 6.891, 9.865], [5.966, 1.722, 9.868], [7.458, 4.307, 9.869], [11.934, 6.893, 9.861], [8.95, 1.723, 9.869], [10.44, 4.306, 9.861], [0.0, 0.0, 8.37], [1.492, 2.584, 8.37], [2.983, 5.167, 8.37], [2.983, 0.0, 8.37], [4.475, 2.584, 8.37], [5.967, 5.167, 8.37], [5.967, 0.0, 8.37], [7.458, 2.584, 8.37], [8.95, 5.167, 8.37], [4.474, 6.029, 6.822], [1.49, 0.862, 6.822], [2.982, 3.446, 6.822], [7.457, 6.029, 6.822], [4.474, 0.862, 6.822], [5.965, 3.446, 6.822], [10.44, 6.029, 6.822], [7.457, 0.862, 6.822], [8.949, 3.446, 6.822], [5.965, 6.891, 6.821], [2.982, 1.723, 6.821], [4.474, 4.307, 6.821], [8.949, 6.891, 6.821], [5.965, 1.723, 6.821], [7.457, 4.307, 6.821], [11.932, 6.891, 6.821], [8.949, 1.723, 6.821], [10.441, 4.307, 6.821], [8.948, 0.001, 5.5], [10.44, 2.584, 5.5], [11.932, 5.168, 5.5], [2.981, 0.001, 5.5], [4.473, 2.584, 5.5], [5.965, 5.168, 5.5], [5.965, 0.001, 5.5], [7.456, 2.584, 5.5], [8.948, 5.168, 5.5], [9.303, 7.393, 15.244], [12.512, 8.571, 15.26], [15.756, 9.547, 15.243], [13.123, 11.799, 15.247], [18.968, 10.666, 15.242], [16.384, 12.918, 14.876], [15.124, 6.331, 15.252], [16.813, 8.302, 17.995], [11.038, 9.428, 18.008], [14.294, 10.541, 17.928], [20.602, 12.734, 17.968], [17.405, 11.696, 17.805], [14.913, 13.827, 17.856], [13.569, 7.224, 17.93], [17.416, 6.421, 20.558], [11.663, 7.528, 20.558], [14.859, 8.636, 20.558], [12.302, 10.85, 20.558], [18.056, 9.743, 20.558], [15.498, 11.958, 20.558], [18.695, 13.065, 20.558], [18.633, 8.077, 23.257], [12.879, 9.184, 23.257], [16.076, 10.291, 23.257], [13.518, 12.506, 23.257], [19.272, 11.399, 23.257], [16.715, 13.613, 23.257], [15.436, 6.969, 23.257]]}, "structure_relaxed_by_DFT": {"cell_angstrom": [[8.95, 0.0, 0.0], [4.475, 7.751, 0.0], [0.0, 0.0, 28.757]], "elements": ["B", "B", "B", "B", "B", "B", "B", "B", "B", "B", "B", "B", "B", "B", "B", "B", "B", "B", "V", "V", "V", "V", "V", "V", "V", "V", "V", "B", "B", "B", "B", "B", "B", "B", "B", "B", "B", "B", "B", "B", "B", "B", "B", "B", "B", "V", "V", "V", "V", "V", "V", "V", "V", "V", "B", "B", "B", "B", "B", "B", "B", "B", "B", "B", "B", "B", "B", "B", "B", "B", "B", "B", "V", "V", "V", "V", "V", "V", "V", "V", "V", "In", "In", "In", "In", "In", "In", "In", "In", "In", "In", "In", "In", "In", "In", "In", "In", "In", "In", "In", "In", "In", "In", "In", "In", "In", "In", "In", "In"], "positions_angstrom": [[4.47, 6.024, 12.867], [1.49, 0.865, 12.876], [2.984, 3.451, 12.864], [7.456, 6.023, 12.87], [4.481, 0.861, 12.873], [5.963, 3.445, 12.88], [10.447, 6.027, 12.86], [7.459, 0.86, 12.874], [8.952, 3.449, 12.879], [5.964, 6.886, 12.877], [2.984, 1.724, 12.872], [4.469, 4.308, 12.858], [8.952, 6.889, 12.876], [5.961, 1.722, 12.866], [7.46, 4.311, 12.868], [11.932, 6.886, 12.866], [8.953, 1.721, 12.878], [10.446, 4.311, 12.871], [4.473, 7.753, 11.364], [1.495, 2.583, 11.364], [2.984, 5.168, 11.321], [7.456, 7.75, 11.373], [4.476, 2.584, 11.355], [5.963, 5.168, 11.359], [10.44, 7.751, 11.358], [7.46, 2.584, 11.373], [8.951, 5.165, 11.358], [4.476, 6.029, 9.86], [1.491, 0.861, 9.866], [2.982, 3.443, 9.86], [7.458, 6.028, 9.865], [4.474, 0.861, 9.865], [5.968, 3.444, 9.864], [10.441, 6.03, 9.859], [7.46, 0.863, 9.864], [8.949, 3.445, 9.864], [5.968, 6.89, 9.865], [2.982, 1.721, 9.865], [4.476, 4.305, 9.859], [8.949, 6.891, 9.864], [5.967, 1.722, 9.864], [7.458, 4.306, 9.865], [11.934, 6.892, 9.861], [8.951, 1.723, 9.867], [10.44, 4.306, 9.861], [0.0, 0.0, 8.37], [1.492, 2.584, 8.37], [2.983, 5.167, 8.37], [2.983, 0.0, 8.37], [4.475, 2.584, 8.37], [5.967, 5.167, 8.37], [5.967, 0.0, 8.37], [7.458, 2.584, 8.37], [8.95, 5.167, 8.37], [4.474, 6.029, 6.822], [1.49, 0.862, 6.822], [2.982, 3.446, 6.822], [7.457, 6.029, 6.822], [4.474, 0.862, 6.822], [5.965, 3.446, 6.822], [10.44, 6.029, 6.822], [7.457, 0.862, 6.822], [8.949, 3.446, 6.822], [5.965, 6.891, 6.821], [2.982, 1.723, 6.821], [4.474, 4.307, 6.821], [8.949, 6.891, 6.821], [5.965, 1.723, 6.821], [7.457, 4.307, 6.821], [11.932, 6.891, 6.821], [8.949, 1.723, 6.821], [10.441, 4.307, 6.821], [8.948, 0.001, 5.5], [10.44, 2.584, 5.5], [11.932, 5.168, 5.5], [2.981, 0.001, 5.5], [4.473, 2.584, 5.5], [5.965, 5.168, 5.5], [5.965, 0.001, 5.5], [7.456, 2.584, 5.5], [8.948, 5.168, 5.5], [9.314, 7.294, 15.307], [12.507, 8.586, 15.3], [15.852, 9.522, 15.295], [13.091, 11.77, 15.296], [19.001, 10.647, 15.293], [16.39, 12.916, 14.997], [15.136, 6.361, 15.304], [16.806, 8.238, 18.18], [11.066, 9.411, 18.192], [14.34, 10.524, 18.074], [20.568, 12.709, 18.153], [17.456, 11.611, 18.067], [14.896, 13.809, 18.108], [13.565, 7.247, 18.095], [17.42, 6.438, 20.745], [11.666, 7.545, 20.745], [14.863, 8.652, 20.745], [12.306, 10.867, 20.745], [18.059, 9.759, 20.745], [15.502, 11.974, 20.745], [18.699, 13.081, 20.745], [18.636, 8.093, 23.445], [12.883, 9.2, 23.445], [16.079, 10.308, 23.445], [13.522, 12.522, 23.445], [19.276, 11.415, 23.445], [16.719, 13.63, 23.445], [15.44, 6.986, 23.445]]}, "work_of_adhesion_is_capped": "The calculated work to part is larger than the metal's own work of cohesion, so the work of adhesion is the latter. The work to part is the interface's, and a margin of under about 0.1 J/m² doesn't settle which would break first.", "run_times": ["search of a film's placings with PET-MAD (109 atoms): 59 s on 16 vCPUs (AMD EPYC).", "r²SCAN+rVV10 relaxation of a slab, 5 runs (28 to 109 atoms): 25 to 149 s each on 16 vCPUs (AMD EPYC)."]}